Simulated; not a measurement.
{"series": "On α-AlF₃(01-12) at its sixfold site, one Al atom takes one dmae after another", "what_changes": "their number", "about": "These values are gathered from the members' own records, and the series may have further members that aren't given here. A pair of members is compared in the methods that have both. The methods disagree on it if two put it in opposite orders, each by more than any stated margin, and it's otherwise too close to tell if one is within that margin. Signs are counted likewise. A percentage is null where the mean size is within the margin. Agreement between methods doesn't show that they're right.", "quantities": [{"quantity": "the energy to take up the last ligand from its acid, in eV", "methods_and_checks": ["A model of a step in thermal atomic layer etching. Materials and reagents are varied systematically, so this pair needn't be a known or workable etch. Each value is the energy of its equation's right side less the left, so a large positive one is a very unfavourable step. What isn't in square brackets is a gas. Each gas is the one written molecule, though some would condense or form dimers, as those of Al and Ga do strongly. Plane-wave PAW DFT, with no zero-point terms. Learned potentials proposed the structures, r²SCAN+rVV10 converged them, and any other method is a single point on those. RPBE has no dispersion term, so can put a state that dispersion binds, as it does a large adsorbed molecule, far too high. This sort missed our check against the temperatures at which chlorosilanes and TiCl₄ begin to etch fluoride powders, which tests only an order. Over 17 cases, the energy of an atom's whole removal from one flat face in r²SCAN+rVV10 put 28 of 38 like pairs (74%) in the measured order, where the mark was 75% and chance gives 50%. Those cases rest on seven slabs, and no other ligand or sort of surface was tested. With two or more ligands on the atom, one search alone can miss a far lower form. "], "members": [{"member": "1", "note": "[surface] + Hdmae → [Al with 1 dmae] + HF. dmae is 2-dimethylaminoethoxide.", "r²SCAN+rVV10": -0.97, "HSE06-D3(BJ)": -0.86, "rev-vdW-DF2": -0.78, "RPBE": 0.54, "ωB97M-V": -1.05}, {"member": "2", "note": "[Al with 1 dmae] + Hdmae → [Al with 2 dmae] + HF. With 2 dmae, 1 of the surface's own F has gone to a new site, and that state's energy includes this, on which the methods can differ much. dmae is 2-dimethylaminoethoxide.", "r²SCAN+rVV10": -0.6, "HSE06-D3(BJ)": -0.46, "rev-vdW-DF2": -0.47, "RPBE": 0.8, "ωB97M-V": -0.69}, {"member": "3", "note": "[Al with 2 dmae] + Hdmae → [Al with 3 dmae] + HF. With 2 dmae, 1 of the surface's own F has gone to a new site, and that state's energy includes this, on which the methods can differ much. With 3 dmae, 1 of the surface's own F has gone to a new site, and that state's energy includes this, on which the methods can differ much. dmae is 2-dimethylaminoethoxide. By a learned potential, the surface with 3 dmae on its Al atom and 3 F fewer is metastable by about 0.6 eV.", "r²SCAN+rVV10": 0.56, "HSE06-D3(BJ)": 0.55, "rev-vdW-DF2": 0.64, "RPBE": 1.71, "ωB97M-V": 0.47}], "agreement": {"margin": 0.03, "all methods but RPBE": {"on_each_member's_sign": {"agree": 3, "disagree": 0}, "on_each_pair's_order": {"agree": 3, "disagree": 0}}, "all methods": {"on_each_member's_sign": {"agree": 1, "disagree": 2}, "on_each_pair's_order": {"agree": 3, "disagree": 0}}, "HSE06-D3(BJ) against r²SCAN+rVV10": {"on_each_member's_sign": {"agree": 3, "disagree": 0}, "on_each_pair's_order": {"agree": 3, "disagree": 0}, "mean_difference": 0.08, "mean_absolute_difference_as_percent_of_the_mean_size": 12.2, "mean_absolute_difference_in_changes_between_members_as_percent_of_their_mean_size": 9.8}, "rev-vdW-DF2 against r²SCAN+rVV10": {"on_each_member's_sign": {"agree": 3, "disagree": 0}, "on_each_pair's_order": {"agree": 3, "disagree": 0}, "mean_difference": 0.133, "mean_absolute_difference_as_percent_of_the_mean_size": 18.8, "mean_absolute_difference_in_changes_between_members_as_percent_of_their_mean_size": 7.2}, "ωB97M-V against r²SCAN+rVV10": {"on_each_member's_sign": {"agree": 3, "disagree": 0}, "on_each_pair's_order": {"agree": 3, "disagree": 0}, "mean_difference": -0.0867, "mean_absolute_difference_as_percent_of_the_mean_size": 12.2, "mean_absolute_difference_in_changes_between_members_as_percent_of_their_mean_size": 0.7}, "RPBE against r²SCAN+rVV10": {"on_each_member's_sign": {"agree": 1, "disagree": 2}, "on_each_pair's_order": {"agree": 3, "disagree": 0}, "mean_difference": 1.35, "mean_absolute_difference_as_percent_of_the_mean_size": 190.6, "mean_absolute_difference_in_changes_between_members_as_percent_of_their_mean_size": 23.5}}}, {"quantity": "the energy for the atom to leave with its ligands, in eV", "methods_and_checks": ["A model of a step in thermal atomic layer etching. Materials and reagents are varied systematically, so this pair needn't be a known or workable etch. Each value is the energy of its equation's right side less the left, so a large positive one is a very unfavourable step. What isn't in square brackets is a gas. Each gas is the one written molecule, though some would condense or form dimers, as those of Al and Ga do strongly. Plane-wave PAW DFT, with no zero-point terms. Learned potentials proposed the structures, r²SCAN+rVV10 converged them, and any other method is a single point on those. RPBE has no dispersion term, so can put a state that dispersion binds, as it does a large adsorbed molecule, far too high. This sort missed our check against the temperatures at which chlorosilanes and TiCl₄ begin to etch fluoride powders, which tests only an order. Over 17 cases, the energy of an atom's whole removal from one flat face in r²SCAN+rVV10 put 28 of 38 like pairs (74%) in the measured order, where the mark was 75% and chance gives 50%. Those cases rest on seven slabs, and no other ligand or sort of surface was tested. With two or more ligands on the atom, one search alone can miss a far lower form. "], "members": [{"member": "1", "note": "[Al with 1 dmae] → [vacancy] + AlF₂(dmae). In r²SCAN+rVV10 the vacancy can heal by 0.8 eV.", "r²SCAN+rVV10": 5.82, "HSE06-D3(BJ)": 5.28, "rev-vdW-DF2": 4.81, "RPBE": 2.27, "ωB97M-V": 5.68}, {"member": "2", "note": "[Al with 2 dmae] → [vacancy] + AlF(dmae)₂. With 2 dmae, 1 of the surface's own F has gone to a new site, and that state's energy includes this, on which the methods can differ much. In r²SCAN+rVV10 the vacancy can heal by 0.8 eV.", "r²SCAN+rVV10": 6.24, "HSE06-D3(BJ)": 5.63, "rev-vdW-DF2": 5.19, "RPBE": 1.83, "ωB97M-V": 6.17}, {"member": "3", "note": "[Al with 3 dmae] → [vacancy] + Al(dmae)₃. With 3 dmae, 1 of the surface's own F has gone to a new site, and that state's energy includes this, on which the methods can differ much. By a learned potential, the surface with 3 dmae on its Al atom and 3 F fewer is metastable by about 0.6 eV. In r²SCAN+rVV10 the vacancy can heal by 0.8 eV.", "r²SCAN+rVV10": 6.53, "HSE06-D3(BJ)": 5.86, "rev-vdW-DF2": 5.34, "RPBE": 1.23, "ωB97M-V": 6.49}], "agreement": {"margin": 0.03, "all methods but RPBE": {"on_each_member's_sign": {"agree": 3, "disagree": 0}, "on_each_pair's_order": {"agree": 3, "disagree": 0}}, "all methods": {"on_each_member's_sign": {"agree": 3, "disagree": 0}, "on_each_pair's_order": {"agree": 0, "disagree": 3}}, "HSE06-D3(BJ) against r²SCAN+rVV10": {"on_each_member's_sign": {"agree": 3, "disagree": 0}, "on_each_pair's_order": {"agree": 3, "disagree": 0}, "mean_difference": -0.607, "mean_absolute_difference_as_percent_of_the_mean_size": 9.8, "mean_absolute_difference_in_changes_between_members_as_percent_of_their_mean_size": 18.3}, "rev-vdW-DF2 against r²SCAN+rVV10": {"on_each_member's_sign": {"agree": 3, "disagree": 0}, "on_each_pair's_order": {"agree": 3, "disagree": 0}, "mean_difference": -1.08, "mean_absolute_difference_as_percent_of_the_mean_size": 17.5, "mean_absolute_difference_in_changes_between_members_as_percent_of_their_mean_size": 25.4}, "ωB97M-V against r²SCAN+rVV10": {"on_each_member's_sign": {"agree": 3, "disagree": 0}, "on_each_pair's_order": {"agree": 3, "disagree": 0}, "mean_difference": -0.0833, "mean_absolute_difference_as_percent_of_the_mean_size": 1.3, "mean_absolute_difference_in_changes_between_members_as_percent_of_their_mean_size": 14.1}, "RPBE against r²SCAN+rVV10": {"on_each_member's_sign": {"agree": 3, "disagree": 0}, "on_each_pair's_order": {"agree": 0, "disagree": 3}, "mean_difference": -4.42, "mean_absolute_difference_as_percent_of_the_mean_size": 71.3, "mean_absolute_difference_in_changes_between_members_as_percent_of_their_mean_size": 246.5}}}, {"quantity": "the energy of the whole removal from this site, in eV", "methods_and_checks": ["A model of a step in thermal atomic layer etching. Materials and reagents are varied systematically, so this pair needn't be a known or workable etch. Each value is the energy of its equation's right side less the left, so a large positive one is a very unfavourable step. What isn't in square brackets is a gas. Each gas is the one written molecule, though some would condense or form dimers, as those of Al and Ga do strongly. Plane-wave PAW DFT, with no zero-point terms. Learned potentials proposed the structures, r²SCAN+rVV10 converged them, and any other method is a single point on those. RPBE has no dispersion term, so can put a state that dispersion binds, as it does a large adsorbed molecule, far too high. This sort missed our check against the temperatures at which chlorosilanes and TiCl₄ begin to etch fluoride powders, which tests only an order. Over 17 cases, the energy of an atom's whole removal from one flat face in r²SCAN+rVV10 put 28 of 38 like pairs (74%) in the measured order, where the mark was 75% and chance gives 50%. Those cases rest on seven slabs, and no other ligand or sort of surface was tested. With two or more ligands on the atom, one search alone can miss a far lower form. "], "members": [{"member": "1", "note": "[surface] + Hdmae → [vacancy] + AlF₂(dmae) + HF. In r²SCAN+rVV10 the vacancy can heal by 0.8 eV.", "r²SCAN+rVV10": 4.85, "HSE06-D3(BJ)": 4.42, "rev-vdW-DF2": 4.03, "RPBE": 2.8, "ωB97M-V": 4.63}, {"member": "2", "note": "[surface] + 2 Hdmae → [vacancy] + AlF(dmae)₂ + 2 HF. In r²SCAN+rVV10 the vacancy can heal by 0.8 eV.", "r²SCAN+rVV10": 4.68, "HSE06-D3(BJ)": 4.31, "rev-vdW-DF2": 3.94, "RPBE": 3.16, "ωB97M-V": 4.43}, {"member": "3", "note": "[surface] + 3 Hdmae → [vacancy] + Al(dmae)₃ + 3 HF. In r²SCAN+rVV10 the vacancy can heal by 0.8 eV.", "r²SCAN+rVV10": 5.53, "HSE06-D3(BJ)": 5.1, "rev-vdW-DF2": 4.73, "RPBE": 4.27, "ωB97M-V": 5.22}], "agreement": {"margin": 0.03, "all methods but RPBE": {"on_each_member's_sign": {"agree": 3, "disagree": 0}, "on_each_pair's_order": {"agree": 3, "disagree": 0}}, "all methods": {"on_each_member's_sign": {"agree": 3, "disagree": 0}, "on_each_pair's_order": {"agree": 2, "disagree": 1}}, "HSE06-D3(BJ) against r²SCAN+rVV10": {"on_each_member's_sign": {"agree": 3, "disagree": 0}, "on_each_pair's_order": {"agree": 3, "disagree": 0}, "mean_difference": -0.41, "mean_absolute_difference_as_percent_of_the_mean_size": 8.2, "mean_absolute_difference_in_changes_between_members_as_percent_of_their_mean_size": 7.1}, "rev-vdW-DF2 against r²SCAN+rVV10": {"on_each_member's_sign": {"agree": 3, "disagree": 0}, "on_each_pair's_order": {"agree": 3, "disagree": 0}, "mean_difference": -0.787, "mean_absolute_difference_as_percent_of_the_mean_size": 15.7, "mean_absolute_difference_in_changes_between_members_as_percent_of_their_mean_size": 9.4}, "ωB97M-V against r²SCAN+rVV10": {"on_each_member's_sign": {"agree": 3, "disagree": 0}, "on_each_pair's_order": {"agree": 3, "disagree": 0}, "mean_difference": -0.26, "mean_absolute_difference_as_percent_of_the_mean_size": 5.2, "mean_absolute_difference_in_changes_between_members_as_percent_of_their_mean_size": 10.6}, "RPBE against r²SCAN+rVV10": {"on_each_member's_sign": {"agree": 3, "disagree": 0}, "on_each_pair's_order": {"agree": 2, "disagree": 1}, "mean_difference": -1.61, "mean_absolute_difference_as_percent_of_the_mean_size": 32.1, "mean_absolute_difference_in_changes_between_members_as_percent_of_their_mean_size": 92.9}}}, {"quantity": "the energy of the whole removal from the bulk crystal, in eV", "methods_and_checks": ["A model of a step in thermal atomic layer etching. Materials and reagents are varied systematically, so this pair needn't be a known or workable etch. Each value is the energy of its equation's right side less the left, so a large positive one is a very unfavourable step. What isn't in square brackets is a gas. Each gas is the one written molecule, though some would condense or form dimers, as those of Al and Ga do strongly. Plane-wave PAW DFT, with no zero-point terms. Learned potentials proposed the structures, r²SCAN+rVV10 converged them, and any other method is a single point on those. RPBE has no dispersion term, so can put a state that dispersion binds, as it does a large adsorbed molecule, far too high. This sort missed our check against the temperatures at which chlorosilanes and TiCl₄ begin to etch fluoride powders, which tests only an order. Over 17 cases, the energy of an atom's whole removal from one flat face in r²SCAN+rVV10 put 28 of 38 like pairs (74%) in the measured order, where the mark was 75% and chance gives 50%. Those cases rest on seven slabs, and no other ligand or sort of surface was tested. With two or more ligands on the atom, one search alone can miss a far lower form. "], "members": [{"member": "1", "note": "[Al's share of the crystal] + Hdmae → AlF₂(dmae) + HF.", "r²SCAN+rVV10": 2.52, "HSE06-D3(BJ)": 2.26, "rev-vdW-DF2": 2.05, "RPBE": 1.3, "ωB97M-V": 2.36}, {"member": "2", "note": "[Al's share of the crystal] + 2 Hdmae → AlF(dmae)₂ + 2 HF.", "r²SCAN+rVV10": 2.35, "HSE06-D3(BJ)": 2.14, "rev-vdW-DF2": 1.96, "RPBE": 1.66, "ωB97M-V": 2.16}, {"member": "3", "note": "[Al's share of the crystal] + 3 Hdmae → Al(dmae)₃ + 3 HF.", "r²SCAN+rVV10": 3.2, "HSE06-D3(BJ)": 2.94, "rev-vdW-DF2": 2.74, "RPBE": 2.77, "ωB97M-V": 2.95}], "agreement": {"margin": 0.03, "all methods but RPBE": {"on_each_member's_sign": {"agree": 3, "disagree": 0}, "on_each_pair's_order": {"agree": 3, "disagree": 0}}, "all methods": {"on_each_member's_sign": {"agree": 3, "disagree": 0}, "on_each_pair's_order": {"agree": 2, "disagree": 1}}, "HSE06-D3(BJ) against r²SCAN+rVV10": {"on_each_member's_sign": {"agree": 3, "disagree": 0}, "on_each_pair's_order": {"agree": 3, "disagree": 0}, "mean_difference": -0.243, "mean_absolute_difference_as_percent_of_the_mean_size": 9.0, "mean_absolute_difference_in_changes_between_members_as_percent_of_their_mean_size": 5.9}, "rev-vdW-DF2 against r²SCAN+rVV10": {"on_each_member's_sign": {"agree": 3, "disagree": 0}, "on_each_pair's_order": {"agree": 3, "disagree": 0}, "mean_difference": -0.44, "mean_absolute_difference_as_percent_of_the_mean_size": 16.4, "mean_absolute_difference_in_changes_between_members_as_percent_of_their_mean_size": 9.4}, "ωB97M-V against r²SCAN+rVV10": {"on_each_member's_sign": {"agree": 3, "disagree": 0}, "on_each_pair's_order": {"agree": 3, "disagree": 0}, "mean_difference": -0.2, "mean_absolute_difference_as_percent_of_the_mean_size": 7.4, "mean_absolute_difference_in_changes_between_members_as_percent_of_their_mean_size": 10.6}, "RPBE against r²SCAN+rVV10": {"on_each_member's_sign": {"agree": 3, "disagree": 0}, "on_each_pair's_order": {"agree": 2, "disagree": 1}, "mean_difference": -0.78, "mean_absolute_difference_as_percent_of_the_mean_size": 29.0, "mean_absolute_difference_in_changes_between_members_as_percent_of_their_mean_size": 92.9}}}]}